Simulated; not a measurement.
{"formula": "Ba3TiS5", "space_group": "I4/mcm", "property": "point defect", "of": {"defect": "F on S's site", "site": ["S", "4c", 0, 0, 0]}, "method": {"name": "r²SCAN+rVV10 supercell at one k-point, searched from several starting structures in PBEsol, corrected for its size, and set against HSE06's band edges", "program": "VASP 6.6.1, with our DFT code for the band edges and the permittivity, and pydefect 0.10.1 for the correction", "known_error": "Twenty donors' levels were 0.15 eV from measured ones on average, but the seven deeper than 0.1 eV were 0.4 off and the worst 1.4; formation energies were 0.5 eV off for Schottky and Frenkel pairs, nearly all in halides, and a like calculation of neutral oxygen vacancies was 0.8 eV off."}, "notes": ["Charges from +1 to −1 were calculated, in a supercell of 72 atoms whose images lie 11.9 Å apart. There, at one mean-value k-point, away from Γ, VASP relaxed twelve defect structures with PBEsol, and then, with r²SCAN+rVV10, the best at each charge that the defect held. A relaxation stops, often at its first step in the second functional, once it is predicted to gain under 4 meV more in the first or 8 meV in the second, and that gain is counted. One that runs out of steps may have up to 50 meV left. The size correction (after Kumagai and Oba) uses a static permittivity of 14 to 24 by axis. Of two sites it is on the one that is lowest at a charge of +1, by 0.32 eV in PBEsol. Its other charges were started only there, and on another site its levels may differ.", "Only the nearest neighbours are listed, so longer bonds may be left out.", "The remaining notes are on the crystal's structure and ground state.", "The gap in r²SCAN+rVV10 is typically 20 to 30% too narrow, by our tests."], "caution": "Some of these results are doubtful; see the notes after them.", "structure": {"cell": {"a": 8.421, "c": 13.869}, "sites": [["Ba", "4a", 0, 0, 0.25], ["Ba", "8h", 0.1612, 0.6612, 0], ["Ti", "4b", 0, 0.5, 0.25], ["S", "4c", 0, 0, 0], ["S", "16l", 0.1492, 0.6492, 0.3478]], "relaxed_in": "r²SCAN+rVV10", "starting_structure": "a measured one from the Crystallography Open Database"}, "values": {"host_band_gap_eV": 2.21, "stable_charges": [1, 0], "transition_levels": [{"charges": "+1/0", "above_valence_band_eV": 2.11, "below_conduction_band_eV": 0.1, "kind": "shallow donor"}], "formation_energy_with_fermi_level_at_valence_band_top_eV": {"+1": -0.95, "0": 1.16}, "formation_energy_with_fermi_level_in_mid_gap_eV": 0.15, "growth_for_these_energies": {"favours_the_defect": "most", "chemical_potentials_from_elements_at_0_K_eV": {"F": -4.83, "S": -1.9}, "in_equilibrium_with": ["solid BaS from the Materials Project", "solid BaF₂ from the Materials Project", "solid TiS from the Materials Project"]}}, "ground_state": {"method": "r²SCAN+rVV10", "program": "our DFT code", "energy_above_hull_meV_per_atom": 0, "magnetic_order": "none"}, "notes_on_the_results": {"notes": ["Aligned by the mean electrostatic potential, HSE06's valence-band top lies 0.33 eV below r²SCAN+rVV10's, and its conduction-band bottom 0.26 eV above r²SCAN+rVV10's, whose gap is 1.61 eV with the supercell's settings. Unless it is said below, a deep level stays put while those edges move, so its depth changes by that edge's shift.", "The level (+1/0) is shallow: no deeper state of its electron was found by a search that began in PBEsol, and a hydrogen-like model with a calculated band mass of 2 free-electron masses binds it by roughly 0.1 eV.", "At a charge of +1, it has 3 Ba at 2.72 to 2.77 Å and 5 S at 3.15 to 3.90 Å, where S had 6 Ba at 3.16 to 3.47 Å and 8 S at 3.84 Å (of which 3 Ba are now 3.82 to 4.57 Å away and 3 S are now 4.12 to 4.53 Å away), and lies 1.0 Å off the site.", "At a charge of −1 the extra electrons spread widely from each of the search's usual starting structures that settled in PBEsol, whose conduction band lies too low. So four distorted starting structures were relaxed again at a k-point where that band lies 0.29 eV higher. None gave a settled structure with those electrons localised in the gap. A DX centre isn't ruled out.", "F₂ is taken as no richer than at 1000 K and 1 bar, and all else is at 0 K. With the Fermi level less than 0.95 eV above the valence-band top its energy is below zero, so it would form until it had pushed the Fermi level back."]}, "run_times": {"this_property": ["Our DFT code, r²SCAN single point, 2 runs (18 atoms): 11 s (3×3×3 k-mesh) and 15 s (75 k-points) on 4 vCPUs (AMD EPYC).", "Our DFT code, r²SCAN single point with band energies (18 atoms, 3×3×3 k-mesh, bands at 38 k-points): 11 s on 16 vCPUs (AMD EPYC).", "Our DFT code, r²SCAN single point with band energies, 2 runs (18 atoms): 17 s (75 k-points, bands at 4 k-points) and 19 s (3×3×3 k-mesh, bands at 17 k-points) on 4 vCPUs (AMD EPYC).", "Our DFT code, HSE06 single point with band energies (18 atoms, 3×3×3 k-mesh, bands at 3 k-points): 1.9 min on 16 vCPUs (AMD EPYC).", "Our DFT code, r²SCAN DFPT Γ-point phonons, permittivity and Born charges with their ground state (18 atoms, 32 k-points, further k-points of its own for the field's response): 56 s on 16 vCPUs (AMD EPYC).", "pydefect, finite-size charge corrections, 10 runs: 3 s each on 4 vCPUs (AMD EPYC), summing to 30 s.", "Its runs, timed or not, include those on the perfect crystal, and any on an element, but not those behind its hull of competing phases."]}}